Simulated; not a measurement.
{"formula": "Cr3H9S2O15", "space_group": "P1", "property": "Bader charges", "method": {"name": "r²SCAN+U+rVV10 (U = 1 eV on Cr), with Bader's analysis of the density", "program": "our DFT code", "known_error": "In our tests on over 100 crystals, our DFT code's and VASP's mean charges of an element differed by 0.01 e in the median, and by about 0.3 e at most, in perchlorates, where our DFT code's match a calculation with all the electrons."}, "notes": ["Sites are numbered by element in the order of the structure's list, and are given only where an element's atoms differ by 0.05 e or more.", "A Bader charge is not an oxidation state: in a salt it's usually smaller, and in an alloy it also counts how the atoms share the space.", "Our own script averages the atoms' charges, and gives any maximum of the density on a bond between two like atoms of a non-metal or metalloid to those atoms.", "The remaining notes are on the crystal's structure and ground state.", "In our tests on oxides, the gap in r²SCAN with a U missed measured ones by 0.5 eV on average, and was about as often too wide as too narrow.", "r²SCAN+U+rVV10 can choose the wrong magnetic order, or give one to a crystal that really has none."], "values": {"mean_charges_e": {"Cr": 1.96, "H": 0.64, "S": 4.09, "O": -1.32}, "charges_of_unlike_sites_e": {"H1": 0.67, "H2": 0.62, "H3": 0.62, "H4": 0.62, "H5": 0.62, "H6": 0.62, "H7": 0.63, "H8": 0.67, "H9": 0.68, "O1": -1.23, "O2": -1.39, "O3": -1.39, "O4": -1.23, "O5": -1.25, "O6": -1.41, "O7": -1.39, "O8": -1.39, "O9": -1.41, "O10": -1.23, "O11": -1.25, "O12": -1.39, "O13": -1.39, "O14": -1.25, "O15": -1.23}, "mean_basin_volumes_Å3": {"Cr": 7.7, "H": 1.7, "S": 3.5, "O": 13.9}}, "structure": {"cell": {"a": 6.951, "b": 6.97, "c": 6.973, "alpha": 62.8, "beta": 62.34, "gamma": 62.79}, "sites": [["Cr", "1a", 0, 0, 0], ["Cr", "1a", 0.0006, 0.5027, 0.4945], ["Cr", "1a", 0.4969, 0.0075, 0.4958], ["H", "1a", 0.1453, 0.9274, 0.461], ["H", "1a", 0.2846, 0.692, 0.1857], ["H", "1a", 0.3068, 0.7173, 0.8047], ["H", "1a", 0.3065, 0.3071, 0.214], ["H", "1a", 0.6869, 0.6995, 0.7833], ["H", "1a", 0.7055, 0.28, 0.2026], ["H", "1a", 0.7143, 0.3037, 0.8091], ["H", "1a", 0.8895, 0.9018, 0.5645], ["H", "1a", 0.9377, 0.098, 0.6067], ["S", "1a", 0.306, 0.314, 0.8031], ["S", "1a", 0.6848, 0.6957, 0.1933], ["O", "1a", 0.1185, 0.7377, 0.2338], ["O", "1a", 0.1634, 0.1743, 0.9976], ["O", "1a", 0.1657, 0.5077, 0.6622], ["O", "1a", 0.2604, 0.2664, 0.3789], ["O", "1a", 0.2689, 0.8807, 0.766], ["O", "1a", 0.3934, 0.4024, 0.8901], ["O", "1a", 0.503, 0.1749, 0.6602], ["O", "1a", 0.486, 0.8372, 0.3352], ["O", "1a", 0.5995, 0.6065, 0.1055], ["O", "1a", 0.7249, 0.1258, 0.2222], ["O", "1a", 0.7463, 0.7522, 0.617], ["O", "1a", 0.8225, 0.5047, 0.3365], ["O", "1a", 0.8274, 0.8355, -0.0011], ["O", "1a", 0.8812, 0.2523, 0.7489], ["O", "1a", 0.9819, 0.0088, 0.5025]], "relaxed_in": "r²SCAN+U+rVV10 (U = 1 eV on Cr)", "starting_structure": "a guess, made by putting other elements into another crystal's structure, and relaxing or resizing it with learned potentials"}, "ground_state": {"method": "r²SCAN+U+rVV10", "program": "our DFT code", "energy_above_hull_meV_per_atom": 0, "magnetic_order": "antiferromagnetic"}, "run_times": {"this_property": ["Our DFT code, r²SCAN+U+rVV10 single point with Bader charges (58 atoms, 90 k-points, spin-polarised): 6.0 min on 16 vCPUs (Intel Xeon)."]}}